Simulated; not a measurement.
{"formula": "MnS6F2", "space_group": "C2/m", "property": "one free layer's structure and bands, and the energy to peel it off the crystal", "method": {"name": "r²SCAN+rVV10, with HSE06 for the gap that is marked so", "program": "dft", "known_error": "Layers with moments or a Hubbard U are all but untested against measurement, and in our tests of r²SCAN+rVV10 on others its exfoliation energies lay within the wide scatter of measurements for three crystals and 35% under the one measurement for a fourth, the gaps of 11 monolayers were on average a fifth narrower than tunnelling spectra give on a substrate (which itself narrows them), and the ionisation energies of three dichalcogenides were within 0.15 eV of the usual values on a substrate, so that with the narrow gaps their affinities came out 0.4 to 0.6 eV too large, while wide-gap BN's ionisation energy was 1.5 eV too small. Those tests were all without HSE06."}, "notes": ["The gap is called direct or indirect in the zone of the layer's magnetic cell.", "Here k is in the reciprocal vectors of the layer's cell.", "The layer's values leave out spin–orbit coupling.", "The free layer keeps the order of spins that it has within the crystal, and no other was tried.", "The shortest contact between the crystal's layers is S–F.", "The layer was relaxed with about 14 Å of vacuum between its images, keeping its symmetry, and wasn't tested for distortions or unstable vibrations. Its cell is converged to about 0.3% by its stress, with any steps made between relaxations in fixed cells.", "The space group and the ground state are the bulk crystal's, as are the sizes of the errors in the later notes, though their warnings about the method hold for the layer too.", "The remaining notes are on the crystal's structure and ground state.", "Without a U, the gap in r²SCAN+rVV10 of a compound with moments on an open d shell can be several times too narrow.", "r²SCAN+rVV10 can choose the wrong magnetic order, or give one to a crystal that really has none."], "caution": "Some of these results are doubtful; see the notes after them.", "structure": {"free_layer": {"layer_group_in_its_standard_setting": "p112/m", "cell": {"a": 7.074, "b": 8.747, "gamma": 89.26}, "columns": ["element", "x", "y", "height_Å", "moment_within_its_sphere_μB"], "atoms": [["Mn", 0.0, 0.0, 0.0, 4.19], ["Mn", 0.5, 0.0, 0.0, -4.19], ["S", 0.0539, 0.6089, -1.656, 0.01], ["S", 0.4461, 0.3911, -1.656, -0.01], ["S", 0.5539, 0.6089, -1.656, -0.01], ["S", 0.9461, 0.3911, -1.656, 0.01], ["S", 0.076, 0.2931, 0.0, 0.01], ["S", 0.424, 0.7069, 0.0, -0.01], ["S", 0.576, 0.2931, 0.0, -0.01], ["S", 0.924, 0.7069, 0.0, 0.01], ["S", 0.0539, 0.6089, 1.656, 0.01], ["S", 0.4461, 0.3911, 1.656, -0.01], ["S", 0.5539, 0.6089, 1.656, -0.01], ["S", 0.9461, 0.3911, 1.656, 0.01], ["F", 0.25, 0.0, -1.216, 0.0], ["F", 0.75, 0.0, -1.216, 0.0], ["F", 0.25, 0.0, 1.216, 0.0], ["F", 0.75, 0.0, 1.216, 0.0]], "relaxed_in": "r²SCAN+rVV10"}, "bulk_crystal": {"cell": {"a": 8.962, "b": 10.478, "c": 3.545, "beta": 89.74}, "sites": [["Mn", "2a", 0, 0, 0], ["S", "4i", 0.2938, 0, 0.8662], ["S", "8j", 0.1039, 0.3435, 0.8789], ["F", "4h", 0, 0.1163, 0.5]], "relaxed_in": "r²SCAN+rVV10", "starting_structure": "a calculated one from the Alexandria database"}}, "values": {"exfoliation_energy_meV_per_Å2": 24.9, "exfoliation_energy_meV_per_atom": 88, "layer_band_gap_eV": 1.64, "layer_gap_is_direct": null, "layer_least_direct_gap_eV": 1.65, "layer_least_direct_gap_at": "a point near k = (0.15, 0.07)", "layer_band_gap_hse06_eV": 2.8, "layer_ionisation_energy_eV": 5.69, "layer_electron_affinity_eV": 4.05, "layer_magnetic_order": "antiferromagnetic", "layer_thickness_between_outermost_nuclei_Å": 3.31, "layer_strain_when_freed_percent": {"least": -2.7, "greatest": 0.1}, "layer_spacing_in_the_crystal_Å": 5.24, "shortest_contact_between_layers_Å": 2.89}, "ground_state": {"method": "r²SCAN+rVV10", "program": "dft", "energy_above_hull_meV_per_atom": 194, "magnetic_order": "antiferromagnetic"}, "notes_on_the_results": {"notes": ["The layer's gap comes out indirect, with its valence top at k = (0, 0.5) and its conduction bottom at a point near k = (0.22, 0.08), but by under 0.1 eV, too little for the method to settle.", "In HSE06, by the DFT code, at the same positions and without spin–orbit coupling, the layer's gap is 2.80 eV. The crystal's gap in HSE06 is 2.48 eV.", "The cell given is the layer's magnetic one, with 2 times the area of its chemical cell."]}, "run_times": {"this_property": ["r²SCAN+rVV10 single point, 5 runs (18 atoms, spin-polarised): from 10 s to 13 s (both of those: 72 k-points) on 16 vCPUs (AMD EPYC), summing to 55 s.", "r²SCAN+rVV10 relaxation in a fixed cell, 6 runs (18 atoms, 12 k-points, spin-polarised, cell with vacuum): from 14 s (5 steps) to 18 s (6 steps) on 16 vCPUs (AMD EPYC), summing to 97 s.", "r²SCAN+rVV10 single point with band energies, 2 runs (18 atoms, 12 k-points, spin-polarised, cell with vacuum): 32 s (bands at 31 k-points) and 33 s (bands at 27 k-points) on 16 vCPUs (AMD EPYC).", "HSE06 single point with band energies (18 atoms, 6 k-points, bands at 3 k-points, spin-polarised, cell with vacuum): 48 s on 32 vCPUs (AMD EPYC).", "HSE06 single point with band energies (18 atoms, 3×3×3 k-mesh, bands at 4 k-points, spin-polarised): 37 s on 16 vCPUs (AMD EPYC).", "Together these used 93 vCPU-minutes."]}}